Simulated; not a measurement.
{"material": "amorphous Si₇₂Y₂₁Al₇ oxynitride with 50% N", "nominal_atomic_percent": {"Al": 2.81, "N": 29.9, "O": 29.9, "Si": 28.94, "Y": 8.44}, "how_its_cells_were_made": "The learned potential PET-MAD-S 1.6 cooled 6 melts of about 97 atoms (starting temperature 3900 to 4200 K) at 85 to 91 K/ps, with its pressure corrected to DFT's, to 45% of their starting temperature, and then to 300 K in a few ps. VASP, in r²SCAN+rVV10 without spin, then relaxed each glass's atoms and volume at 0 K. Springs kept the hot anions from pairing. So fast a quench leaves more disorder than a real glass has, and the composition may really crystallise or unmix.", "cell": "Number 2 of 6. One cell's values scatter about the glass's.", "atoms_in_the_cell": {"Al": 3, "N": 29, "O": 29, "Si": 28, "Y": 8}, "structure": {"method": "A learned potential's quench, last relaxed in r²SCAN+rVV10 by our DFT code.", "cubic_cell_side_angstrom": 10.647, "positions_angstrom": {"Al": [[10.16, 1.43, 10.56], [0.78, 7.12, 3.06], [4.56, 1.14, 9.18]], "N": [[1.53, 7.01, 4.73], [5.75, 0.0, 5.52], [5.03, 4.52, 8.81], [1.41, 9.05, 0.54], [7.61, 8.24, 7.0], [2.07, 3.71, 9.1], [10.57, 5.42, 8.75], [8.06, 2.43, 6.56], [1.73, 5.23, 6.82], [4.36, 2.5, 10.4], [0.14, 4.53, 4.56], [10.45, 0.47, 1.54], [0.69, 0.43, 9.53], [9.2, 2.22, 3.84], [1.52, 6.4, 1.58], [8.82, 1.85, 9.33], [7.29, 2.7, 1.78], [3.44, 10.38, 9.58], [6.66, 8.2, 1.47], [2.85, 4.47, 4.32], [1.76, 9.49, 7.45], [5.22, 7.78, 5.63], [6.34, 5.09, 6.01], [8.46, 7.18, 9.59], [7.47, 10.56, 2.97], [1.34, 2.16, 3.52], [3.93, 7.54, 1.34], [2.45, 0.97, 1.18], [7.44, 0.19, 0.52]], "O": [[6.27, 1.27, 8.97], [8.97, 4.82, 0.06], [2.58, 7.13, 9.72], [4.86, 9.13, 3.32], [6.3, 5.43, 0.69], [0.38, 2.77, 0.92], [7.97, 9.87, 8.87], [9.34, 6.43, 5.71], [5.37, 6.46, 3.34], [9.75, 6.56, 3.06], [5.79, 6.82, 8.1], [4.73, 9.05, 7.85], [10.13, 8.74, 8.12], [3.29, 9.71, 5.31], [5.39, 2.62, 6.54], [7.63, 4.86, 8.44], [5.16, 0.94, 1.8], [3.89, 0.84, 7.41], [8.19, 4.76, 3.56], [9.99, 0.56, 7.15], [9.21, 8.78, 1.36], [7.45, 7.29, 4.43], [3.67, 2.98, 2.42], [9.4, 9.12, 5.17], [10.61, 3.04, 7.42], [6.65, 2.84, 4.35], [3.45, 4.9, 0.28], [0.61, 8.91, 3.0], [3.63, 1.77, 4.87]], "Si": [[2.93, 2.86, 3.93], [7.71, 9.53, 1.63], [6.06, 6.49, 4.87], [4.8, 9.36, 4.91], [0.06, 9.47, 1.57], [3.66, 3.88, 9.63], [1.68, 5.35, 5.17], [2.35, 7.6, 0.66], [0.97, 4.23, 7.92], [5.24, 7.96, 2.3], [6.81, 1.07, 1.88], [0.33, 10.24, 8.11], [1.02, 1.57, 1.91], [8.96, 5.61, 9.24], [8.5, 7.85, 5.57], [3.93, 1.81, 1.26], [10.61, 2.95, 4.09], [7.87, 3.14, 3.28], [4.72, 1.26, 5.98], [9.44, 5.56, 4.3], [5.88, 8.14, 7.12], [3.33, 9.95, 7.93], [6.12, 5.24, 7.75], [8.53, 8.42, 8.49], [6.75, 3.27, 5.92], [9.3, 2.08, 7.63], [7.61, 0.61, 9.56], [2.03, 10.53, 10.5]], "Y": [[6.82, 3.58, 10.35], [0.89, 4.75, 0.12], [4.92, 6.59, 10.16], [8.13, 6.51, 1.32], [1.27, 9.2, 5.08], [3.61, 5.39, 2.4], [8.05, 0.41, 5.05], [1.29, 7.12, 7.93]]}}, "density": {"method": "The volume that VASP's r²SCAN+rVV10 gave after the learned potential's quench.", "known_error": "It was 4% from the measured density (root mean square) in 45 oxide glasses and dense films.", "g_per_cm3": 3.37}, "thermal_conductivity": {"method": "Calculated by the harmonic theory of Allen and Feldman, in r²SCAN+rVV10 without spin, by our plane-wave PAW DFT code. That relaxed the cell's atoms again at its volume, to 0.003 eV/Å, and found its force constants by perturbation theory, at 500 eV and Γ. They were interpolated to 4×4×4 wavevectors, with the long-ranged forces of the Born charges. A mode's diffusivity sums its couplings to the others by the heat flux, and we gave that sum's delta function a Gaussian's standard deviation of 1.6 meV, which is four spacings of the lower half of the modes. The modes have Bose–Einstein statistics, and the structure is frozen at every temperature. Anharmonicity, the long free paths of sound waves, any electrons' heat and a film's interfaces are left out.", "known_error": "It usually reads low, and it failed its check on films. For about 55 bulk oxide glasses at room temperature, it gave a median 0.8 of the measured value, and 0.65 to 1.1 for eight in ten. About a quarter of those were measured as diffusivities, which we multiplied by our own heat capacities. For 19 oxide and nitride films the median was 0.8 too, but that range was 0.5 to 1.6, and it predicted the changes between one laboratory's films no better than assuming none. In–Zn and In–Ga–Zn oxides read 0.45 to 0.75, and no oxide of Hf or Zr could be checked. Other temperatures are nearly unchecked, and the cold values can be much lower still, as Si₃N₄'s was at 100 K.", "at_300_k_w_per_m_k": 1.01, "along_x_y_and_z_at_300_k_w_per_m_k": [1.11, 0.984, 0.928], "by_temperature_w_per_m_k": {"100 K": 0.432, "150 K": 0.645, "200 K": 0.803, "250 K": 0.92, "300 K": 1.01, "400 K": 1.13, "500 K": 1.2, "600 K": 1.24}}, "dielectric_response": {"method": "Perturbation theory in r²SCAN+rVV10 by our DFT code, on a shifted 2×2×2 mesh, with the ions' part from the harmonic modes at Γ. One soft mode can dominate that part in a cell.", "known_error": "These weren't themselves checked against measurements. In 356 oxide cells both constants were a median 2% above those of a method in VASP, whose static constant erred by about 25% against measured oxides. That one was 1.6 to 1.8 times too high for five of nine films with much La or Zr, and only 0.4 to 0.6 of the four highest measured constants, those of Nb₂O₅, SrTa₂O₆, LaLuO₃ and a bismuth borate.", "electronic_dielectric_constant": 3.52, "static_dielectric_constant": 8.92, "mean_born_charges_e": {"Al": 2.63, "N": -2.35, "O": -2.04, "Si": 3.25, "Y": 3.55}}, "run_times": ["r²SCAN+rVV10 relaxation, perturbation theory with a field and Allen–Feldman sums in our DFT code (97 atoms): 389 s on 16 vCPUs (AMD EPYC)."]}